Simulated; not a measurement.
{"series": "HfO2 with 2 X on cation sites and 2 Nb on cation sites, in a cell of 32 formula units, as a (001) film at 0% strain", "what_changes": "the element X", "about": "These values are gathered from the members' own records, and the series may have further members that aren't given here. A pair of members is compared in the methods that have both. The methods disagree on it if two put it in opposite orders, each by more than any stated margin, and it's otherwise too close to tell if one is within that margin. Signs are counted likewise. A percentage is null where the mean size is within the margin. Agreement between methods doesn't show that they're right.", "quantities": [{"quantity": "the monoclinic (P2₁/c) phase's energy over that of the polar phase in the film's named orientation, in meV per formula unit", "methods_and_checks": ["DFT, from structures that the learned potential PET-MAD proposed. Each semilocal functional has its own relaxations, and any other method is a single point on those of r²SCAN+rVV10. A film is a bulk cell, strained from its own composition's stress-free polar phase. This phase takes its lowest orientation on that plane in r²SCAN+rVV10, while the polar one that it's set against isn't turned. The other methods mostly keep that orientation, which needn't be their lowest. The nearest checks against measurements follow, for r²SCAN+rVV10. The tetragonal phase's energy over the monoclinic's at 0 K, against the heats of that change in hot HfO2 and ZrO2: 28% too high on 2 values (mark 30%); the change is 98% off. This missed our marks. Whether the dopants with which one lab found a high remanent polarisation (Y, La, Sr, Ba, Nd, Sm and Er) favour polar over monoclinic HfO2, at 6.25%, more than those with a low one (Al, Ga, In, Mg, Co and Ni): 42 of 42 pairs go the right way. This met our marks. The order within either group wasn't tested. Which way HfO2's phases move with more Y, Sr, Ba, Mg or Ce, against experiment: 5 of 6 go the right way. This met our marks. The wrong one is Mg's."], "members": [{"member": "Y", "r²SCAN+rVV10": -31.0, "r²SCAN": -44.9, "PBEsol": -47.0, "LDA": -37.1, "HSE06": -50.3}, {"member": "La", "r²SCAN+rVV10": -17.7, "r²SCAN": -31.5, "PBEsol": -33.7, "LDA": -22.6, "HSE06": -37.4}, {"member": "Al", "r²SCAN+rVV10": -28.5, "r²SCAN": -38.5, "PBEsol": -44.6, "LDA": -38.1, "HSE06": -46.5}], "agreement": {"margin": 2.0, "all methods": {"on_each_member's_sign": {"agree": 3, "disagree": 0}, "on_each_pair's_order": {"agree": 2, "disagree": 0, "too_close_to_tell": 1}}, "r²SCAN against r²SCAN+rVV10": {"on_each_member's_sign": {"agree": 3, "disagree": 0}, "on_each_pair's_order": {"agree": 3, "disagree": 0}, "mean_difference": -12.6, "mean_absolute_difference_as_percent_of_the_mean_size": 48.8, "mean_absolute_difference_in_changes_between_members_as_percent_of_their_mean_size": 29.3}, "PBEsol against r²SCAN+rVV10": {"on_each_member's_sign": {"agree": 3, "disagree": 0}, "on_each_pair's_order": {"agree": 3, "disagree": 0}, "mean_difference": -16.0, "mean_absolute_difference_as_percent_of_the_mean_size": 62.3, "mean_absolute_difference_in_changes_between_members_as_percent_of_their_mean_size": 0.8}, "LDA against r²SCAN+rVV10": {"on_each_member's_sign": {"agree": 3, "disagree": 0}, "on_each_pair's_order": {"agree": 2, "disagree": 0, "too_close_to_tell": 1}, "mean_difference": -6.87, "mean_absolute_difference_as_percent_of_the_mean_size": 26.7, "mean_absolute_difference_in_changes_between_members_as_percent_of_their_mean_size": 35.3}, "HSE06 against r²SCAN+rVV10": {"on_each_member's_sign": {"agree": 3, "disagree": 0}, "on_each_pair's_order": {"agree": 3, "disagree": 0}, "mean_difference": -19.0, "mean_absolute_difference_as_percent_of_the_mean_size": 73.8, "mean_absolute_difference_in_changes_between_members_as_percent_of_their_mean_size": 12.8}}}, {"quantity": "the tetragonal (P4₂/nmc) phase's energy over that of the polar phase in the film's named orientation, in meV per formula unit", "methods_and_checks": ["DFT, from structures that the learned potential PET-MAD proposed. Each semilocal functional has its own relaxations, and any other method is a single point on those of r²SCAN+rVV10. A film is a bulk cell, strained from its own composition's stress-free polar phase. This phase takes its lowest orientation on that plane in r²SCAN+rVV10, while the polar one that it's set against isn't turned. The other methods mostly keep that orientation, which needn't be their lowest. The nearest checks against measurements follow, for r²SCAN+rVV10. The tetragonal phase's energy over the monoclinic's at 0 K, against the heats of that change in hot HfO2 and ZrO2: 28% too high on 2 values (mark 30%); the change is 98% off. This missed our marks. Whether the dopants with which one lab found a high remanent polarisation (Y, La, Sr, Ba, Nd, Sm and Er) favour polar over monoclinic HfO2, at 6.25%, more than those with a low one (Al, Ga, In, Mg, Co and Ni): 42 of 42 pairs go the right way. This met our marks. The order within either group wasn't tested. Which way HfO2's phases move with more Y, Sr, Ba, Mg or Ce, against experiment: 5 of 6 go the right way. This met our marks. The wrong one is Mg's."], "members": [{"member": "Y", "r²SCAN+rVV10": 55.6, "r²SCAN": 52.5, "PBEsol": 52.2, "LDA": 52.9, "HSE06": 48.2}, {"member": "La", "note": "Its own record lists a doubt. The cell that is listed as tetragonal is so only on average. It has distorted with the cell's own period, and only 68% of the Hf and Zr that could have eight bonds keep them. An undistorted tetragonal phase would lie higher. In r²SCAN, the tetragonal phase relaxed to a structure nearer to the monoclinic phase.", "r²SCAN+rVV10": 42.0, "PBEsol": 38.7, "LDA": 38.6, "HSE06": 34.5}, {"member": "Al", "note": "Its own record lists a doubt. The cell that is listed as tetragonal is so only on average. It has distorted with the cell's own period, and only 39% of the Hf and Zr that could have eight bonds keep them. An undistorted tetragonal phase would lie higher.", "r²SCAN+rVV10": 32.8, "r²SCAN": 24.9, "PBEsol": 29.9, "LDA": 35.2, "HSE06": 22.7}], "agreement": {"margin": 2.0, "all methods": {"on_each_member's_sign": {"agree": 3, "disagree": 0}, "on_each_pair's_order": {"agree": 3, "disagree": 0}}, "PBEsol against r²SCAN+rVV10": {"on_each_member's_sign": {"agree": 3, "disagree": 0}, "on_each_pair's_order": {"agree": 3, "disagree": 0}, "mean_difference": -3.2, "mean_absolute_difference_as_percent_of_the_mean_size": 7.4, "mean_absolute_difference_in_changes_between_members_as_percent_of_their_mean_size": 2.2}, "LDA against r²SCAN+rVV10": {"on_each_member's_sign": {"agree": 3, "disagree": 0}, "on_each_pair's_order": {"agree": 3, "disagree": 0}, "mean_difference": -1.23, "mean_absolute_difference_as_percent_of_the_mean_size": 6.5, "mean_absolute_difference_in_changes_between_members_as_percent_of_their_mean_size": 25.4}, "HSE06 against r²SCAN+rVV10": {"on_each_member's_sign": {"agree": 3, "disagree": 0}, "on_each_pair's_order": {"agree": 3, "disagree": 0}, "mean_difference": -8.33, "mean_absolute_difference_as_percent_of_the_mean_size": 19.2, "mean_absolute_difference_in_changes_between_members_as_percent_of_their_mean_size": 11.8}, "r²SCAN against r²SCAN+rVV10": {"on_each_member's_sign": {"agree": 2, "disagree": 0}, "on_each_pair's_order": {"agree": 1, "disagree": 0}, "mean_difference": -5.5, "mean_absolute_difference_as_percent_of_the_mean_size": 12.4, "mean_absolute_difference_in_changes_between_members_as_percent_of_their_mean_size": 21.1}}}, {"quantity": "the best-oriented polar phase's energy over that of the polar phase in the film's named orientation, in meV per formula unit", "methods_and_checks": ["DFT, from structures that the learned potential PET-MAD proposed. Each semilocal functional has its own relaxations, and any other method is a single point on those of r²SCAN+rVV10. A film is a bulk cell, strained from its own composition's stress-free polar phase. This phase takes its lowest orientation on that plane in r²SCAN+rVV10, while the polar one that it's set against isn't turned. The other methods mostly keep that orientation, which needn't be their lowest. The nearest checks against measurements follow, for r²SCAN+rVV10. The tetragonal phase's energy over the monoclinic's at 0 K, against the heats of that change in hot HfO2 and ZrO2: 28% too high on 2 values (mark 30%); the change is 98% off. This missed our marks. Whether the dopants with which one lab found a high remanent polarisation (Y, La, Sr, Ba, Nd, Sm and Er) favour polar over monoclinic HfO2, at 6.25%, more than those with a low one (Al, Ga, In, Mg, Co and Ni): 42 of 42 pairs go the right way. This met our marks. The order within either group wasn't tested. Which way HfO2's phases move with more Y, Sr, Ba, Mg or Ce, against experiment: 5 of 6 go the right way. This met our marks. The wrong one is Mg's."], "members": [{"member": "Y", "r²SCAN+rVV10": 0.0, "r²SCAN": 0.0, "PBEsol": 0.0, "LDA": 0.0, "HSE06": 0.0}, {"member": "La", "r²SCAN+rVV10": 0.0, "r²SCAN": 0.0, "PBEsol": 0.0, "LDA": 0.0, "HSE06": 0.0}, {"member": "Al", "r²SCAN+rVV10": 0.0, "r²SCAN": 0.0, "PBEsol": 0.0, "LDA": 0.0, "HSE06": -0.1}], "agreement": {"margin": 2.0, "all methods": {"on_each_member's_sign": {"agree": 0, "disagree": 0, "too_close_to_tell": 3}, "on_each_pair's_order": {"agree": 0, "disagree": 0, "too_close_to_tell": 3}}, "r²SCAN against r²SCAN+rVV10": {"on_each_member's_sign": {"agree": 0, "disagree": 0, "too_close_to_tell": 3}, "on_each_pair's_order": {"agree": 0, "disagree": 0, "too_close_to_tell": 3}, "mean_difference": 0.0, "mean_absolute_difference_as_percent_of_the_mean_size": null, "mean_absolute_difference_in_changes_between_members_as_percent_of_their_mean_size": null}, "PBEsol against r²SCAN+rVV10": {"on_each_member's_sign": {"agree": 0, "disagree": 0, "too_close_to_tell": 3}, "on_each_pair's_order": {"agree": 0, "disagree": 0, "too_close_to_tell": 3}, "mean_difference": 0.0, "mean_absolute_difference_as_percent_of_the_mean_size": null, "mean_absolute_difference_in_changes_between_members_as_percent_of_their_mean_size": null}, "LDA against r²SCAN+rVV10": {"on_each_member's_sign": {"agree": 0, "disagree": 0, "too_close_to_tell": 3}, "on_each_pair's_order": {"agree": 0, "disagree": 0, "too_close_to_tell": 3}, "mean_difference": 0.0, "mean_absolute_difference_as_percent_of_the_mean_size": null, "mean_absolute_difference_in_changes_between_members_as_percent_of_their_mean_size": null}, "HSE06 against r²SCAN+rVV10": {"on_each_member's_sign": {"agree": 0, "disagree": 0, "too_close_to_tell": 3}, "on_each_pair's_order": {"agree": 0, "disagree": 0, "too_close_to_tell": 3}, "mean_difference": -0.0333, "mean_absolute_difference_as_percent_of_the_mean_size": null, "mean_absolute_difference_in_changes_between_members_as_percent_of_their_mean_size": null}}}, {"quantity": "the polar phase's gap, in eV", "methods_and_checks": ["DFT, from structures that the learned potential PET-MAD proposed. Each semilocal functional has its own relaxations, and any other method is a single point on those of r²SCAN+rVV10. A film is a bulk cell, strained from its own composition's stress-free polar phase. The gap counts a defect's level. The nearest checks against measurements follow. The HSE06 gap, against a film of Hf0.5Zr0.5O2: 6% too high on 1 value (mark 10%). This met our marks."], "members": [{"member": "Y", "r²SCAN+rVV10": 3.55, "r²SCAN": 3.55, "PBEsol": 3.14, "LDA": 3.16, "HSE06": 4.66}, {"member": "La", "r²SCAN+rVV10": 3.48, "r²SCAN": 3.5, "PBEsol": 3.08, "LDA": 3.09, "HSE06": 4.59}, {"member": "Al", "r²SCAN+rVV10": 3.57, "r²SCAN": 3.58, "PBEsol": 3.16, "LDA": 3.17, "HSE06": 4.7}], "agreement": {"margin": 0.03, "all methods": {"on_each_member's_sign": {"agree": 3, "disagree": 0}, "on_each_pair's_order": {"agree": 2, "disagree": 0, "too_close_to_tell": 1}}, "r²SCAN against r²SCAN+rVV10": {"on_each_member's_sign": {"agree": 3, "disagree": 0}, "on_each_pair's_order": {"agree": 2, "disagree": 0, "too_close_to_tell": 1}, "mean_difference": 0.01, "mean_absolute_difference_as_percent_of_the_mean_size": 0.3, "mean_absolute_difference_in_changes_between_members_as_percent_of_their_mean_size": 22.2}, "PBEsol against r²SCAN+rVV10": {"on_each_member's_sign": {"agree": 3, "disagree": 0}, "on_each_pair's_order": {"agree": 2, "disagree": 0, "too_close_to_tell": 1}, "mean_difference": -0.407, "mean_absolute_difference_as_percent_of_the_mean_size": 11.5, "mean_absolute_difference_in_changes_between_members_as_percent_of_their_mean_size": 11.1}, "LDA against r²SCAN+rVV10": {"on_each_member's_sign": {"agree": 3, "disagree": 0}, "on_each_pair's_order": {"agree": 2, "disagree": 0, "too_close_to_tell": 1}, "mean_difference": -0.393, "mean_absolute_difference_as_percent_of_the_mean_size": 11.1, "mean_absolute_difference_in_changes_between_members_as_percent_of_their_mean_size": 11.1}, "HSE06 against r²SCAN+rVV10": {"on_each_member's_sign": {"agree": 3, "disagree": 0}, "on_each_pair's_order": {"agree": 2, "disagree": 0, "too_close_to_tell": 1}, "mean_difference": 1.12, "mean_absolute_difference_as_percent_of_the_mean_size": 31.6, "mean_absolute_difference_in_changes_between_members_as_percent_of_their_mean_size": 22.2}}}, {"quantity": "the barrier to uniform reversal by the tetragonal structure, in meV per formula unit", "methods_and_checks": ["DFT, from structures that the learned potential PET-MAD proposed. Each semilocal functional has its own relaxations, and any other method is a single point on those of r²SCAN+rVV10. A film is a bulk cell, strained from its own composition's stress-free polar phase. A barrier is its top over the starting state, so it leaves out the larger climb from any lower structure on the way. Barriers have no measured values. The nearest checks against measurements follow, for r²SCAN+rVV10. The steepest slope of a uniform reversal's energy against its polarisation, on the route where it's least, against the coercive fields along c of (111) HfO2 films with Ce, Y or Zr: 7.7 times as large on 5 values (mark 50%). This missed our marks. Films switch by nuclei and moving walls."], "members": [{"member": "Y", "r²SCAN+rVV10": 67.4, "r²SCAN": 65.2, "PBEsol": 63.5, "LDA": 64.0, "HSE06": 61.8}, {"member": "La", "r²SCAN+rVV10": 56.0, "r²SCAN": 53.9, "PBEsol": 51.6, "LDA": 51.2, "HSE06": 50.4}, {"member": "Al", "note": "Its own record lists a doubt. In r²SCAN the band by the tetragonal structure settled on another way than in r²SCAN+rVV10, so its top (42.3 meV per formula unit) isn't counted as this route's barrier.", "r²SCAN+rVV10": 51.1, "PBEsol": 51.6, "LDA": 55.5, "HSE06": 43.1}], "agreement": {"margin": 2.0, "all methods": {"on_each_member's_sign": {"agree": 3, "disagree": 0}, "on_each_pair's_order": {"agree": 2, "disagree": 1}}, "PBEsol against r²SCAN+rVV10": {"on_each_member's_sign": {"agree": 3, "disagree": 0}, "on_each_pair's_order": {"agree": 2, "disagree": 0, "too_close_to_tell": 1}, "mean_difference": -2.6, "mean_absolute_difference_as_percent_of_the_mean_size": 5.0, "mean_absolute_difference_in_changes_between_members_as_percent_of_their_mean_size": 30.1}, "LDA against r²SCAN+rVV10": {"on_each_member's_sign": {"agree": 3, "disagree": 0}, "on_each_pair's_order": {"agree": 2, "disagree": 1}, "mean_difference": -1.27, "mean_absolute_difference_as_percent_of_the_mean_size": 7.2, "mean_absolute_difference_in_changes_between_members_as_percent_of_their_mean_size": 56.4}, "HSE06 against r²SCAN+rVV10": {"on_each_member's_sign": {"agree": 3, "disagree": 0}, "on_each_pair's_order": {"agree": 3, "disagree": 0}, "mean_difference": -6.4, "mean_absolute_difference_as_percent_of_the_mean_size": 11.0, "mean_absolute_difference_in_changes_between_members_as_percent_of_their_mean_size": 14.7}, "r²SCAN against r²SCAN+rVV10": {"on_each_member's_sign": {"agree": 2, "disagree": 0}, "on_each_pair's_order": {"agree": 1, "disagree": 0}, "mean_difference": -2.15, "mean_absolute_difference_as_percent_of_the_mean_size": 3.5, "mean_absolute_difference_in_changes_between_members_as_percent_of_their_mean_size": 0.9}}}, {"quantity": "the barrier to uniform reversal across the cation planes, in meV per formula unit", "methods_and_checks": ["DFT, from structures that the learned potential PET-MAD proposed. Each semilocal functional has its own relaxations, and any other method is a single point on those of r²SCAN+rVV10. A film is a bulk cell, strained from its own composition's stress-free polar phase. A barrier is its top over the starting state, so it leaves out the larger climb from any lower structure on the way. Barriers have no measured values. The nearest checks against measurements follow, for r²SCAN+rVV10. The steepest slope of a uniform reversal's energy against its polarisation, on the route where it's least, against the coercive fields along c of (111) HfO2 films with Ce, Y or Zr: 7.7 times as large on 5 values (mark 50%). This missed our marks. Films switch by nuclei and moving walls."], "members": [{"member": "Y", "r²SCAN+rVV10": 158.5, "r²SCAN": 172.1, "PBEsol": 160.5, "LDA": 157.4, "HSE06": 187.7}, {"member": "La", "r²SCAN+rVV10": 150.9, "r²SCAN": 164.4, "PBEsol": 152.2, "LDA": 149.1, "HSE06": 178.4}, {"member": "Al", "r²SCAN+rVV10": 160.4, "r²SCAN": 176.7, "PBEsol": 159.7, "LDA": 153.8, "HSE06": 189.0}], "agreement": {"margin": 2.0, "all methods": {"on_each_member's_sign": {"agree": 3, "disagree": 0}, "on_each_pair's_order": {"agree": 2, "disagree": 1}}, "r²SCAN against r²SCAN+rVV10": {"on_each_member's_sign": {"agree": 3, "disagree": 0}, "on_each_pair's_order": {"agree": 2, "disagree": 0, "too_close_to_tell": 1}, "mean_difference": 14.5, "mean_absolute_difference_as_percent_of_the_mean_size": 9.2, "mean_absolute_difference_in_changes_between_members_as_percent_of_their_mean_size": 29.5}, "PBEsol against r²SCAN+rVV10": {"on_each_member's_sign": {"agree": 3, "disagree": 0}, "on_each_pair's_order": {"agree": 2, "disagree": 0, "too_close_to_tell": 1}, "mean_difference": 0.867, "mean_absolute_difference_as_percent_of_the_mean_size": 0.9, "mean_absolute_difference_in_changes_between_members_as_percent_of_their_mean_size": 28.4}, "LDA against r²SCAN+rVV10": {"on_each_member's_sign": {"agree": 3, "disagree": 0}, "on_each_pair's_order": {"agree": 2, "disagree": 0, "too_close_to_tell": 1}, "mean_difference": -3.17, "mean_absolute_difference_as_percent_of_the_mean_size": 2.0, "mean_absolute_difference_in_changes_between_members_as_percent_of_their_mean_size": 57.9}, "HSE06 against r²SCAN+rVV10": {"on_each_member's_sign": {"agree": 3, "disagree": 0}, "on_each_pair's_order": {"agree": 2, "disagree": 0, "too_close_to_tell": 1}, "mean_difference": 28.4, "mean_absolute_difference_as_percent_of_the_mean_size": 18.2, "mean_absolute_difference_in_changes_between_members_as_percent_of_their_mean_size": 17.9}}}, {"quantity": "the barrier on the lowest free path found, in meV per formula unit", "methods_and_checks": ["DFT, from structures that the learned potential PET-MAD proposed. Each semilocal functional has its own relaxations, and any other method is a single point on those of r²SCAN+rVV10. A film is a bulk cell, strained from its own composition's stress-free polar phase. A barrier is its top over the starting state, so it leaves out the larger climb from any lower structure on the way. On a free path the rows of atoms needn't reverse in step, so its barrier depends on the cell's size. The main method is r²SCAN+rVV10. The other methods have only the saddle that is highest in the main one. Barriers have no measured values. The nearest checks against measurements follow, for r²SCAN+rVV10. The steepest slope of a uniform reversal's energy against its polarisation, on the route where it's least, against the coercive fields along c of (111) HfO2 films with Ce, Y or Zr: 7.7 times as large on 5 values (mark 50%). This missed our marks. Films switch by nuclei and moving walls."], "members": [{"member": "Y", "r²SCAN+rVV10": 39.1, "r²SCAN": 40.7, "PBEsol": 37.8, "LDA": 39.0, "HSE06": 42.8}, {"member": "La", "r²SCAN+rVV10": 40.1, "r²SCAN": 42.1, "PBEsol": 38.5, "LDA": 39.2, "HSE06": 44.4}, {"member": "Al", "note": "Its own record lists a doubt. In r²SCAN no saddle was found near the free path's top, so it has no value there.", "r²SCAN+rVV10": 42.4, "PBEsol": 41.2, "LDA": 45.0, "HSE06": 35.6}], "agreement": {"margin": 2.0, "all methods": {"on_each_member's_sign": {"agree": 3, "disagree": 0}, "on_each_pair's_order": {"agree": 0, "disagree": 2, "too_close_to_tell": 1}}, "PBEsol against r²SCAN+rVV10": {"on_each_member's_sign": {"agree": 3, "disagree": 0}, "on_each_pair's_order": {"agree": 2, "disagree": 0, "too_close_to_tell": 1}, "mean_difference": -1.37, "mean_absolute_difference_as_percent_of_the_mean_size": 3.4, "mean_absolute_difference_in_changes_between_members_as_percent_of_their_mean_size": 12.1}, "LDA against r²SCAN+rVV10": {"on_each_member's_sign": {"agree": 3, "disagree": 0}, "on_each_pair's_order": {"agree": 2, "disagree": 0, "too_close_to_tell": 1}, "mean_difference": 0.533, "mean_absolute_difference_as_percent_of_the_mean_size": 3.0, "mean_absolute_difference_in_changes_between_members_as_percent_of_their_mean_size": 106.1}, "HSE06 against r²SCAN+rVV10": {"on_each_member's_sign": {"agree": 3, "disagree": 0}, "on_each_pair's_order": {"agree": 0, "disagree": 2, "too_close_to_tell": 1}, "mean_difference": 0.4, "mean_absolute_difference_as_percent_of_the_mean_size": 12.2, "mean_absolute_difference_in_changes_between_members_as_percent_of_their_mean_size": 336.4}, "r²SCAN against r²SCAN+rVV10": {"on_each_member's_sign": {"agree": 2, "disagree": 0}, "on_each_pair's_order": {"agree": 0, "disagree": 0, "too_close_to_tell": 1}, "mean_difference": 1.8, "mean_absolute_difference_as_percent_of_the_mean_size": 4.5, "mean_absolute_difference_in_changes_between_members_as_percent_of_their_mean_size": null}}}, {"quantity": "the polarisation that reverses by the tetragonal structure, in μC/cm²", "methods_and_checks": ["DFT, from structures that the learned potential PET-MAD proposed. Each semilocal functional has its own relaxations, and any other method is a single point on those of r²SCAN+rVV10. A film is a bulk cell, strained from its own composition's stress-free polar phase. The nearest checks against measurements follow, for r²SCAN+rVV10. The polarisation by the tetragonal route, against spontaneous ones inferred from Y-doped HfO2 films: 12% off on 3 values (mark 20%). This met our marks. That polarisation, against √3 times the remanent one of (111) HfO2 films with Ce, Y or Zr: 2.1 times as large on 5 values (mark 20%); the changes are 46% off; 2 of 2 go the right way. This missed our marks. A remanent value counts only the part of a film that is polar and switches."], "members": [{"member": "Y", "r²SCAN+rVV10": 53.6, "r²SCAN": 51.4, "PBEsol": 53.9, "LDA": 56.4}, {"member": "La", "r²SCAN+rVV10": 51.8, "r²SCAN": 49.4, "PBEsol": 51.9, "LDA": 54.4}, {"member": "Al", "r²SCAN+rVV10": 49.2, "r²SCAN": 46.1, "PBEsol": 49.8, "LDA": 53.0}], "agreement": {"margin": 0.3, "all methods": {"on_each_member's_sign": {"agree": 3, "disagree": 0}, "on_each_pair's_order": {"agree": 3, "disagree": 0}}, "r²SCAN against r²SCAN+rVV10": {"on_each_member's_sign": {"agree": 3, "disagree": 0}, "on_each_pair's_order": {"agree": 3, "disagree": 0}, "mean_difference": -2.57, "mean_absolute_difference_as_percent_of_the_mean_size": 5.0, "mean_absolute_difference_in_changes_between_members_as_percent_of_their_mean_size": 20.5}, "PBEsol against r²SCAN+rVV10": {"on_each_member's_sign": {"agree": 3, "disagree": 0}, "on_each_pair's_order": {"agree": 3, "disagree": 0}, "mean_difference": 0.333, "mean_absolute_difference_as_percent_of_the_mean_size": 0.6, "mean_absolute_difference_in_changes_between_members_as_percent_of_their_mean_size": 11.4}, "LDA against r²SCAN+rVV10": {"on_each_member's_sign": {"agree": 3, "disagree": 0}, "on_each_pair's_order": {"agree": 3, "disagree": 0}, "mean_difference": 3.07, "mean_absolute_difference_as_percent_of_the_mean_size": 6.0, "mean_absolute_difference_in_changes_between_members_as_percent_of_their_mean_size": 27.3}}}, {"quantity": "the polarisation that reverses across the cation planes, in μC/cm²", "methods_and_checks": ["DFT, from structures that the learned potential PET-MAD proposed. Each semilocal functional has its own relaxations, and any other method is a single point on those of r²SCAN+rVV10. A film is a bulk cell, strained from its own composition's stress-free polar phase. The nearest checks against measurements follow, for r²SCAN+rVV10. The polarisation by the tetragonal route, against spontaneous ones inferred from Y-doped HfO2 films: 12% off on 3 values (mark 20%). This met our marks. That polarisation, against √3 times the remanent one of (111) HfO2 films with Ce, Y or Zr: 2.1 times as large on 5 values (mark 20%); the changes are 46% off; 2 of 2 go the right way. This missed our marks. A remanent value counts only the part of a film that is polar and switches."], "members": [{"member": "Y", "r²SCAN+rVV10": 67.9, "r²SCAN": 69.4, "PBEsol": 67.7, "LDA": 67.3}, {"member": "La", "r²SCAN+rVV10": 68.5, "r²SCAN": 70.2, "PBEsol": 68.6, "LDA": 68.2}, {"member": "Al", "r²SCAN+rVV10": 73.6, "r²SCAN": 76.9, "PBEsol": 73.2, "LDA": 72.3}], "agreement": {"margin": 0.3, "all methods": {"on_each_member's_sign": {"agree": 3, "disagree": 0}, "on_each_pair's_order": {"agree": 3, "disagree": 0}}, "r²SCAN against r²SCAN+rVV10": {"on_each_member's_sign": {"agree": 3, "disagree": 0}, "on_each_pair's_order": {"agree": 3, "disagree": 0}, "mean_difference": 2.17, "mean_absolute_difference_as_percent_of_the_mean_size": 3.1, "mean_absolute_difference_in_changes_between_members_as_percent_of_their_mean_size": 31.6}, "PBEsol against r²SCAN+rVV10": {"on_each_member's_sign": {"agree": 3, "disagree": 0}, "on_each_pair's_order": {"agree": 3, "disagree": 0}, "mean_difference": -0.167, "mean_absolute_difference_as_percent_of_the_mean_size": 0.3, "mean_absolute_difference_in_changes_between_members_as_percent_of_their_mean_size": 8.8}, "LDA against r²SCAN+rVV10": {"on_each_member's_sign": {"agree": 3, "disagree": 0}, "on_each_pair's_order": {"agree": 3, "disagree": 0}, "mean_difference": -0.733, "mean_absolute_difference_as_percent_of_the_mean_size": 1.0, "mean_absolute_difference_in_changes_between_members_as_percent_of_their_mean_size": 17.5}}}]}